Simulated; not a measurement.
{"formula": "Ca2Cu3As4", "space_group": "Ibam", "property": "optical response and colour of a metal", "method": {"name": "r²SCAN", "program": "dft", "known_error": "In our tests on 21 metals, its reflectance near 633 nm missed the measured one by 4 percentage points in the median, but by 19 to 28 in copper, TiN and AuAl₂, and in an earlier test by 38 in VN."}, "notes": ["The spectrum is that of independent particles, without local fields or spin–orbit coupling. The free electrons' damping isn't calculated, but taken as 0.1 eV. The transitions between bands are smeared by 0.1 eV, and their lifetimes, which would smooth peaks and dips, are left out.", "A reflectance is a flat surface's at normal incidence, and the colour is that of its mirror reflection in daylight. They and ε are means over polarisations. The film is free-standing and has that mean ε, and the sunlight is AM1.5G. The sphere is far smaller than the wavelength, and a value for a range is a mean over photon energy.", "r²SCAN puts the filled d bands of Cu too high, so any transitions from them begin too low, in a true metal by some tenths of an eV.", "The lowest plasmon is taken as the first energy at which ε₁ rises through zero with an ε₂ under 2, or under 5 if that zero is sharp. The strongest peak of energy loss can lie far higher. Over 8 eV ε₁ often grazes zero, so the plasmon can be many eV wide, and another zero could have counted. Its energy hasn't been tested against measurement."], "values": {"unscreened_plasma_energy_of_free_electrons_eV": 3.02, "least_unscreened_plasma_energy_over_polarisations_eV": 2.94, "polarisation_of_plasmon_and_onset": "none, as they are those of the mean ε", "lowest_plasmon_eV": 15.6, "interband_onset_eV": null, "reflectance_percent": {"450 nm": 40, "550 nm": 42, "633 nm": 41, "650 nm": 41}, "permittivity_at_633_nm": {"ε1": 5.2, "ε2": 16}, "interband_ε2": {"0.5 eV": 17, "0.75 eV": 12, "1 eV": 9.8, "1.25 eV": 12, "1.5 eV": 14, "2 eV": 15, "3 eV": 11, "5 eV": 8.8}, "colour_CIELAB": {"L*": 70, "a*": 0, "b*": 2, "C*": 2}, "sunlight_absorbed_by_an_opaque_piece_percent": 57, "daylight_through_a_10_nm_film_percent": 33, "width_of_hyperbolic_range_eV": 0.0, "absorption_of_a_small_sphere_in_water_um2_per_um3": {"400 to 700 nm": 12, "700 to 1350 nm": 7.8}, "mean_interband_ε2_from_800_to_2500_nm": 12}, "structure": {"cell": {"a": 5.778, "b": 11.519, "c": 10.154}, "sites": [["Ca", "8j", 0.2509, 0.1259, 0], ["Cu", "4a", 0, 0, 0.25], ["Cu", "8g", 0, 0.244, 0.25], ["As", "16k", 0.2374, 0.3796, 0.1234]], "relaxed_in": "r²SCAN", "starting_structure": "a guess, made by putting other elements into another crystal's structure, and relaxing or resizing it with learned potentials"}, "ground_state": {"method": "r²SCAN", "program": "dft", "energy_above_hull_meV_per_atom": 0, "magnetic_order": "none"}, "notes_on_the_results": {"notes": ["The free electrons' plasma energy is 3.02 eV (3.0 along a, 2.9 along b and 3.1 along c). The mean ε₁ first rises through zero at 0.86 eV, but with an ε₂ of 12 that is too damped to count as a plasmon. The lowest zero that is sharp, or has little loss, is the plasmon at 15.60 eV.", "Up to 8 eV, the mean ε₂ of the transitions between bands has a local peak of 16 at 1.8 eV. It is already over 1 at 0.3 eV, the lowest energy that is looked at, so no onset is given. A clear window, in which it stays under 1 just above the plasmon, is looked for only where the plasmon lies under 5 eV.", "At 633 nm, by axis, ε is 7.5 + 7.5i along a, 7.5 + 7.5i along b and 0.43 + 32i along c. Depending on the polarisation, it reflects 32% along a, 32% along b and 61% along c, a contrast of 29 points.", "Between 0.5 and 5 eV, a small sphere of it in water absorbs with its most prominent peak at 1.05 eV, where its cross-section for each volume is 12 μm² per μm³ and ε is −1.8 + 5.9i for the polarisation that absorbs most. By 5 eV that cross-section has risen further, to 49. The sphere's plasmon needs ε₁ near −3.5 and a small ε₂.", "From 1.98 eV to 4.30 eV, ε₁ is negative for one polarisation and positive for another, and that is the widest of several such stretches. But to count as hyperbolic it has to be larger in size than ε₂ in both, and no such range is 0.05 eV wide. Within that stretch it comes nearest at 3.53 eV, where ε is 5.4 + 11i along a, 5.1 + 11i along b and −4.3 + 8.4i along c."]}, "run_times": {"this_property": ["r²SCAN single point with independent-particle optics (18 atoms, 256 k-points, 128-point k-mesh for the optics, 256 bands, k·p interpolation between the k-points): 77 s on 16 vCPUs (AMD EPYC)."]}}